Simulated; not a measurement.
{"formula": "HfTe3O8", "space_group": "Ia-3", "property": "phonon spectrum", "method": {"name": "harmonic phonons by finite displacements in r²SCAN", "program": "Our DFT code for the forces and phonopy 4.13 for the interpolation, with our own scripts for the force constants and sums", "known_error": "In our tests of r²SCAN, 11 of 136 crystals with a measured structure had an imaginary mode, and in 7 crystals whose lowest mode was at 20i to 73i cm⁻¹, VASP's lay within 9 cm⁻¹ of it."}, "notes": ["The force constants are from frozen waves at 2 distinct wavevectors, on a superlattice that is at least 11 Å across.", "The LO–TO splitting is from Born charges and ε∞ found by perturbation theory in our DFT code with r²SCAN.", "The zone's boundary is listed only where a wave doubles the cell.", "The dispersion's lines are in the reciprocal axes of the conventional cell, and run from Γ up to the wave that doubles the primitive cell. A point with * is interpolated, which is least sure for the lowest branches, and can make a real mode imaginary. At ζ = 0 the longitudinal modes have their shift for that direction. Only the lowest and the highest modes are listed, and … stands for the rest.", "A negative frequency is an imaginary one.", "The values leave out spin–orbit coupling.", "The remaining notes are on the crystal's structure and ground state.", "The gap in r²SCAN is typically 20 to 30% too narrow, by our tests.", "With spin–orbit coupling a gap in r²SCAN is usually too narrow, so it needn't be nearer the real one than the gap without."], "caution": "Some of these results are doubtful; see the notes after them.", "structure": {"cell": {"a": 11.356}, "sites": [["Hf", "8a", 0, 0, 0], ["Te", "24d", 0.203, 0, 0.25], ["O", "16c", 0.1671, 0.1671, 0.1671], ["O", "48e", 0.0635, 0.139, 0.5989]], "relaxed_in": "r²SCAN", "starting_structure": "a measured one from the Crystallography Open Database"}, "values": {"has_imaginary_modes": true, "most_imaginary_frequency_cm-1": -69, "most_imaginary_at": "H", "highest_frequency_cm-1": 882, "optical_frequencies_at_gamma_cm-1": [-62, -62, -62, -60, -60, -60, 68, 68, 68, 73, 73, 73, 77, 77, 77, 80, 90, 90, 107, 107, 107, 115, 115, 115, 116, 117, 117, 117, 124, 124, 124, 141, 141, 141, 151, 151, 151, 151, 151, 161, 170, 170, 174, 174, 174, 188, 188, 188, 195, 195, 195, 211, 211, 211, 214, 221, 221, 221, 230, 257, 257, 257, 261, 261, 261, 268, 268, 268, 282, 282, 282, 296, 296, 302, 305, 305, 311, 315, 315, 315, 338, 338, 340, 340, 340, 360, 360, 366, 366, 366, 389, 389, 389, 398, 398, 398, 413, 413, 413, 438, 464, 464, 464, 468, 478, 478, 478, 517, 517, 517, 521, 521, 521, 526, 526, 542, 542, 671, 671, 671, 712, 712, 712, 721, 721, 721, 768, 768, 768, 779, 779, 779, 779, 779, 783, 789, 789, 870, 881, 881, 881], "frequencies_at_zone_boundary_cm-1": {"H": [-69, -69, -58, -58, 13, 44, 44, 46, 62, 62, 62, 73, 73, 73, 73, 91, 91, 91, 93, 93, 93, 105, 107, 107, 107, 111, 111, 111, 111, 111, 129, 129, 129, 137, 137, 138, 145, 145, 145, 162, 162, 162, 165, 165, 165, 177, 177, 177, 184, 184, 184, 184, 184, 203, 203, 213, 213, 213, 232, 246, 250, 250, 250, 255, 255, 258, 258, 258, 268, 268, 280, 280, 280, 295, 295, 295, 301, 302, 302, 302, 311, 311, 311, 328, 328, 328, 341, 341, 341, 342, 393, 393, 393, 395, 395, 395, 422, 422, 422, 443, 447, 447, 447, 452, 452, 455, 455, 464, 485, 485, 485, 486, 486, 486, 530, 530, 530, 547, 547, 547, 658, 696, 696, 696, 708, 708, 723, 723, 758, 758, 758, 776, 776, 776, 793, 793, 793, 795, 795, 795, 863, 882, 882, 882]}, "dispersion_cm-1": {"(ζ, 0, 0)": {"ζ = 0": [-62, -62, -60, -60, -60, 0, 0, 0, 62, 68, 68, 69, 73, 73, 73, 77, 77, 79, 80, 90, 90, 107, 107, 107, 115, 115, 116, 117, 117, 117, "…", 783, 789, 789, 817, 870, 881, 881, 881], "ζ = 1/2*": [-65, -63, -59, -55, 33, 34, 44, 52, 56, 56, 58, 62, 66, 67, 76, "…", 807, 875, 877, 881, 882], "ζ = 1": [-69, -69, -58, -58, 13, 44, 44, 46, 62, 62, 62, 73, 73, 73, 73, 91, 91, 91, 93, 93, 93, 105, 107, 107, 107, 111, 111, 111, 111, 111, 129, 129, 129, 137, 137, 138, "…", 776, 776, 776, 793, 793, 793, 795, 795, 795, 863, 882, 882, 882]}, "(ζ, ζ, 0)": {"ζ = 0": [-62, -62, -60, -60, -60, 0, 0, 0, 62, 68, 68, 69, 73, 73, 73, 77, 77, 79, 80, 90, 90, 107, 107, 107, 115, 115, 116, 117, 117, 117, "…", 783, 789, 789, 817, 870, 881, 881, 881], "ζ = 1/4*": [-62, -62, -57, -56, 6, 29, 32, 33, 56, 56, 62, 63, 65, 68, 74, "…", 811, 874, 880, 880, 881], "ζ = 7/24*": [-62, -62, -56, -55, 25, 36, 37, 38, 53, 53, 61, 62, 63, 69, 76, "…", 809, 875, 880, 880, 881], "ζ = 1/2*": [-62, -62, -54, -54, 41, 41, 47, 47, 51, 51, 59, 59, 70, 70, 79, 79, 86, 86, 88, 88, 99, 99, 106, 106, 112, 112, 115, 115, 118, 118, "…", 787, 787, 789, 789, 800, 800, 879, 879, 880, 880]}, "(ζ, ζ, ζ)": {"ζ = 0": [-62, -62, -60, -60, -60, 0, 0, 0, 62, 68, 68, 69, 73, 73, 73, 77, 77, 79, 80, 90, 90, 107, 107, 107, 115, 115, 116, 117, 117, 117, "…", 783, 789, 789, 817, 870, 881, 881, 881], "ζ = 1/2*": [-57, -57, -57, -57, 39, 39, 39, 39, 63, 63, 63, 63, 71, 71, 71, 71, 93, 93, 93, 93, 98, 98, 98, 98, 112, 112, 112, 112, 126, 126, 126, 126, 132, 132, 132, 132, 160, 160, 160, 160, 164, 164, 164, 164, 173, 173, 173, 173, 188, 188, 188, 188, 194, 194, 194, 194, 226, 226, 226, 226, "…", 717, 717, 717, 717, 747, 747, 747, 747, 786, 786, 786, 786, 795, 795, 795, 795, 880, 880, 880, 880], "ζ = 1": [-69, -69, -58, -58, 13, 44, 44, 46, 62, 62, 62, 73, 73, 73, 73, 91, 91, 91, 93, 93, 93, 105, 107, 107, 107, 111, 111, 111, 111, 111, 129, 129, 129, 137, 137, 138, "…", 776, 776, 776, 793, 793, 793, 795, 795, 795, 863, 882, 882, 882]}}, "density_of_states": {"bin_width_cm-1": 50, "percent_of_modes": [3, 9, 11, 13, 6, 10, 8, 5, 5, 6, 6, 0, 0, 2, 4, 7, 1, 3], "percent_imaginary": 2.8}, "mean_frequency_cm-1": null, "zero_point_energy_meV_per_atom": null, "vibrational_entropy_J_per_K_mol_atoms": null, "isochoric_heat_capacity_J_per_K_mol_atoms": null}, "ground_state": {"method": "r²SCAN", "program": "our DFT code", "energy_above_hull_meV_per_atom": 0, "magnetic_order": "none"}, "notes_on_the_results": {"notes": ["There are imaginary modes at 2 of the 2 wavevectors that were calculated. The lowest calculated mode is 69i cm⁻¹ at H. It has 91% of its kinetic energy on Te. Te moves furthest. So the crystal would distort at 0 K, unless zero-point motion prevents it. Heat can make such a structure stable, which harmonic phonons can't show.", "The optical frequencies at Γ are without the shift of the longitudinal modes, which takes none above the highest.", "The sums over the modes don't count as values, since they need every mode to be real. With every imaginary mode, which is 2.8% of all, taken as a real one of the same size, the sums over the zone give a mean frequency of 338 cm⁻¹, a zero-point energy of 62.9 meV per atom, and at 298 K an entropy of 23.3 and a heat capacity of 19.4 J/(K·mol of atoms). The lowest gap in the spectrum runs from 547 to 658 cm⁻¹.", "The remaining notes are on the crystal's structure and ground state.", "The ground state's band edges weren't searched for again with spin–orbit coupling, so its gap with that may be too wide."]}, "run_times": {"this_property": ["Our DFT code, r²SCAN single point (48 atoms, 16 k-points): 32 s on 4 vCPUs (AMD EPYC).", "Our DFT code, r²SCAN single point, 21 runs: from 19 s (48 atoms, 16 k-points) to 58 s (96 atoms, 2×2×2 k-mesh) on 16 vCPUs (AMD EPYC), summing to 11 min.", "Our DFT code, r²SCAN DFPT permittivity and Born charges with their ground state (48 atoms, 3×3×3 k-mesh, further k-points of its own for the field's response): 44 s on 16 vCPUs (AMD EPYC).", "phonopy, phonon spectrum and thermal properties from given force constants (48 atoms): 6 s on 4 vCPUs (AMD EPYC).", "phonopy, phonon density of states from given force constants (48 atoms): 2 s on 4 vCPUs (AMD EPYC).", "phonopy, phonon dispersion from given force constants (48 atoms): 2 s on 4 vCPUs (AMD EPYC).", "Together these used 3.1 vCPU-hours."]}}